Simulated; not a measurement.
{"material": "ZrO2 with Ba on 9.38% of the cation sites and compensating vacancies on 4.69% of the O sites, stress-free", "series": ["Fluorite oxides with 3 Ba on cation sites and 3 anion vacancies, in a cell of 32 formula units, stress-free: the host changes", "ZrO2 with 3 X on cation sites and 3 anion vacancies, in a cell of 32 formula units, stress-free: the element X changes", "ZrO2 with n Ba on cation sites and n anion vacancies, in a cell of 32 formula units, stress-free: the number n changes"], "method": "Plane-wave PAW DFT in our DFT code, with static nuclei, in a neutral periodic cell of 32 formula units, Zr29Ba3O61. Structures were searched with the learned potential PET-MAD, which also proposed the steps, and relaxed on r²SCAN+rVV10's forces at the k-point (¼, ¼, ¼). Values in r²SCAN, PBEsol and LDA are each relaxed again in that functional, on its own lattice, and HSE06's are single points on the r²SCAN+rVV10 structures. Energies, gaps and charges are taken on four k-points that include Γ, after a search for lower electronic states, which also tries spin in the main method, and in the others if the gap is narrow. A gap is between the last filled and the first empty level there, a defect's included. The smooth cutoff is centred at 570 eV, or 510 eV in HSE06. The cell's edges are free and its angles held, but for the monoclinic phase's own. The polar phase's long axis is a, its polar and spacer layers alternate along b, and its polar axis is c. Space groups are those of the pure oxides. Each phase was tested for a plateau by relaxing its atoms further, towards 0.001 eV/Å, and then its cell if they moved, and any fall of over 0.5 meV per formula unit was kept. The cations are in one fixed quasi-random arrangement. Coordinations are Hoppe's effective ones, with their weighted bond lengths. PET-MAD tried each compensating vacancy or guest anion on each site in turn, separately in each stress-free phase. With several such vacancies that reaches only a few of their arrangements, so a phase's lowest one may lie several to tens of meV per formula unit under the one that is given. The search for the tetragonal phase leans against forms in which Hf and Zr lose their eighth bond, and of two searches for a sevenfold phase, one that keeps it whole is preferred to one that half collapses. Two cells' levels are lined up by the mean electrostatic potential at their O atoms. There is no vibrational, surface or interface energy.", "known_errors": ["The checks against measurements give mean differences, for r²SCAN+rVV10 unless another method is named. Our marks were set beforehand. A value's is in brackets, and changes between compositions or stresses have to be within 50% of their size, with 80% going the right way.", "The polar phase's lattice constants, against measured ones of HfO2 with Ce, Y or Zr and of ZrO2: 0.6% off on 16 values (mark 1%). This met our marks.", "The HSE06 gap, against a film of Hf0.5Zr0.5O2: 6% too high on 1 value (mark 10%). This met our marks.", "The tetragonal phase's energy over the monoclinic's at 0 K, against the heats of that change in hot HfO2 and ZrO2: 28% too high on 2 values (mark 30%); the change is 98% off. This missed our marks.", "Whether the dopants with which one lab found a high remanent polarisation (Y, La, Sr, Ba, Nd, Sm and Er) favour polar over monoclinic HfO2, at 6.25%, more than those with a low one (Al, Ga, In, Mg, Co and Ni): 42 of 42 pairs go the right way. This met our marks. The order within either group wasn't tested.", "Which way HfO2's phases move with more Y, Sr, Ba, Mg or Ce, against experiment: 5 of 6 go the right way. This met our marks. The wrong one is Mg's.", "Other dopants weren't checked, nor the effects of vacancies or strain.", "VASP's r²SCAN+rVV10 differs by 6% on 23 energies (of 36 meV per formula unit on average).", "In undoped crystals, on 33 energies (of 47 meV per formula unit on average), the differences from the RPA are 6% for r²SCAN+rVV10, 33% for r²SCAN, 13% for PBEsol, 35% for LDA and 50% for HSE06.", "A doped cell's stress-free phases are searched twice, the second time harder. So a lower form may remain.", "Another quasi-random arrangement of the dopants changed 84 energies between phases by 24% on average, and 28 meV per formula unit at most."], "doubts": ["Some of these results are doubtful; see the notes after them."], "energy_over_the_polar_phase_meV_per_formula_unit": {"monoclinic (P2₁/c)": {"r²SCAN+rVV10": 13.6, "r²SCAN": 0.6, "PBEsol": 0.6, "LDA": 15.5, "HSE06": -7.7, "methods_agree_on_the_sign": "no"}, "antipolar orthorhombic (Pbca)": {"r²SCAN+rVV10": -5.4, "r²SCAN": -1.6, "PBEsol": -1.9, "LDA": -3.0, "HSE06": 1.3, "methods_agree_on_the_sign": "too close to tell"}, "tetragonal (P4₂/nmc)": {"r²SCAN+rVV10": -53.4, "r²SCAN": -48.3, "HSE06": -48.6, "methods_agree_on_the_sign": "yes among these, but there is no value in PBEsol and LDA"}}, "lowest_of_these": {"r²SCAN+rVV10": "tetragonal", "r²SCAN": "tetragonal", "HSE06": "tetragonal"}, "r²SCAN+rVV10_over_the_polar_phase_in_two_other_quasi_random_arrangements_searched_once_meV_per_formula_unit": [{"monoclinic": -5.6, "antipolar": -19.1, "tetragonal": -78.0}, {"monoclinic": -6.6, "antipolar": 20.6, "tetragonal": -76.7}], "changes": {"from": "ZrO2, stress-free", "the monoclinic (P2₁/c) phase's energy over the polar phase's, in meV per formula unit": {"r²SCAN+rVV10": 47.8, "r²SCAN": 51.0, "PBEsol": 53.3, "LDA": 55.0, "HSE06": 55.0, "methods_agree_on_the_sign": "yes"}, "the antipolar orthorhombic (Pbca) phase's energy over the polar phase's, in meV per formula unit": {"r²SCAN+rVV10": 8.4, "r²SCAN": 8.4, "PBEsol": 9.3, "LDA": 10.2, "HSE06": 8.7, "methods_agree_on_the_sign": "yes"}, "the tetragonal (P4₂/nmc) phase's energy over the polar phase's, in meV per formula unit": {"r²SCAN+rVV10": -80.2, "r²SCAN": -78.7, "HSE06": -80.3, "methods_agree_on_the_sign": "yes among these, but there is no value in PBEsol and LDA"}, "the polar phase's gap, in eV": {"r²SCAN+rVV10": -0.31, "r²SCAN": -0.29, "PBEsol": -0.26, "LDA": -0.29, "HSE06": -0.31, "methods_agree_on_the_sign": "yes"}, "the polar phase's last filled and first empty levels, in eV": {"HSE06": [0.08, -0.23]}}, "phases": {"polar orthorhombic (Pca2₁)": {"search": "PET-MAD relaxed 491 starts, of which 126 kept this phase, and r²SCAN+rVV10 refined 10.", "r²SCAN+rVV10": {"a_b_c_A": [5.293, 5.123, 5.183], "volume_per_cation_site_A3": 35.13, "by_element": {"Ba": {"coordination": 7.0, "bond_A": 2.586, "bader_charge_e": 1.54}, "Zr": {"coordination": 6.3, "bond_A": 2.138, "bader_charge_e": 2.67}, "O": {"coordination": 3.2, "bond_A": 2.143, "bader_charge_e": -1.35}}, "mean_anion_shifts_from_fluorite_A": {"tetragonal_along_a": 0.318, "polar_along_c": 0.196, "antipolar_along_c": 0.199}, "rms_shift_from_the_pure_phase_A": 0.35}, "r²SCAN": {"a_b_c_A": [5.314, 5.138, 5.198]}, "PBEsol": {"a_b_c_A": [5.275, 5.114, 5.17]}, "LDA": {"a_b_c_A": [5.22, 5.076, 5.13]}, "gap_eV": {"r²SCAN+rVV10": 4.09, "r²SCAN": 4.11, "PBEsol": 3.61, "LDA": 3.61, "HSE06": 5.21}, "lowest_sites_found": [{"what": "anion vacancy", "bonded_sites": ["Ba", "Zr", "Zr"], "nearest_dopant_A": 2.2, "nearest_vacancy_A": 3.0}, {"what": "anion vacancy", "bonded_sites": ["Ba", "Zr", "Zr"], "nearest_dopant_A": 2.1, "nearest_vacancy_A": 3.0}, {"what": "anion vacancy", "bonded_sites": ["Ba", "Zr", "Zr"], "nearest_dopant_A": 2.1, "nearest_vacancy_A": 7.0}]}, "monoclinic (P2₁/c)": {"search": "PET-MAD relaxed 427 starts, of which 188 kept this phase, and r²SCAN+rVV10 refined 7.", "r²SCAN+rVV10": {"a_b_c_A": [5.339, 5.152, 5.301], "angles_deg": [90.0, 90.0, 97.8], "volume_per_cation_site_A3": 36.12, "by_element": {"Ba": {"coordination": 6.5, "bond_A": 2.587, "bader_charge_e": 1.55}, "Zr": {"coordination": 6.3, "bond_A": 2.133, "bader_charge_e": 2.66}, "O": {"coordination": 3.1, "bond_A": 2.136, "bader_charge_e": -1.34}}}, "r²SCAN": {"a_b_c_A": [5.371, 5.181, 5.303], "angles_deg": [90.0, 90.0, 98.1]}, "PBEsol": {"a_b_c_A": [5.337, 5.155, 5.282], "angles_deg": [90.0, 90.0, 98.3]}, "LDA": {"a_b_c_A": [5.281, 5.109, 5.248], "angles_deg": [90.0, 90.0, 98.2]}, "gap_eV": {"r²SCAN+rVV10": 4.02, "r²SCAN": 4.04, "PBEsol": 3.52, "LDA": 3.5, "HSE06": 5.08}, "last_filled_and_first_empty_levels'_shifts_from_the_polar_phase_eV": {"HSE06": [0.0, -0.12]}, "lowest_sites_found": [{"what": "anion vacancy", "bonded_sites": ["Ba", "Zr", "Zr"], "nearest_dopant_A": 2.1, "nearest_vacancy_A": 7.5}, {"what": "anion vacancy", "bonded_sites": ["Zr", "Zr", "Zr"], "nearest_dopant_A": 4.6, "nearest_vacancy_A": 5.5}, {"what": "anion vacancy", "bonded_sites": ["Ba", "Zr", "Zr"], "nearest_dopant_A": 2.1, "nearest_vacancy_A": 5.5}]}, "antipolar orthorhombic (Pbca)": {"search": "PET-MAD relaxed 475 starts, of which 183 kept this phase, and r²SCAN+rVV10 refined 12.", "r²SCAN+rVV10": {"a_b_c_A": [5.296, 5.069, 5.197], "volume_per_cation_site_A3": 34.88, "by_element": {"Ba": {"coordination": 6.9, "bond_A": 2.607, "bader_charge_e": 1.54}, "Zr": {"coordination": 6.5, "bond_A": 2.142, "bader_charge_e": 2.67}, "O": {"coordination": 3.2, "bond_A": 2.145, "bader_charge_e": -1.35}}}, "r²SCAN": {"a_b_c_A": [5.308, 5.086, 5.211]}, "PBEsol": {"a_b_c_A": [5.281, 5.06, 5.183]}, "LDA": {"a_b_c_A": [5.239, 5.019, 5.142]}, "gap_eV": {"r²SCAN+rVV10": 3.91, "r²SCAN": 3.93, "PBEsol": 3.42, "LDA": 3.41, "HSE06": 5.03}, "last_filled_and_first_empty_levels'_shifts_from_the_polar_phase_eV": {"HSE06": [0.1, -0.08]}, "lowest_sites_found": [{"what": "anion vacancy", "bonded_sites": ["Zr", "Zr", "Zr", "Zr"], "nearest_dopant_A": 4.5, "nearest_vacancy_A": 2.9}, {"what": "anion vacancy", "bonded_sites": ["Ba", "Zr", "Zr"], "nearest_dopant_A": 2.0, "nearest_vacancy_A": 3.2}, {"what": "anion vacancy", "bonded_sites": ["Zr", "Zr", "Zr"], "nearest_dopant_A": 4.5, "nearest_vacancy_A": 2.9}]}, "tetragonal (P4₂/nmc)": {"search": "PET-MAD relaxed 483 starts, of which 184 kept this phase, and r²SCAN+rVV10 refined 18.", "r²SCAN+rVV10": {"a_b_c_A": [5.21, 5.177, 5.154], "volume_per_cation_site_A3": 34.75, "by_element": {"Ba": {"coordination": 7.3, "bond_A": 2.607, "bader_charge_e": 1.54}, "Zr": {"coordination": 6.6, "bond_A": 2.15, "bader_charge_e": 2.68}, "O": {"coordination": 3.3, "bond_A": 2.157, "bader_charge_e": -1.35}}, "rms_shift_from_the_pure_phase_A": 0.41, "share_of_Hf_and_Zr_with_eight_bonds_of_those_that_vacancies_allow": 0.33}, "r²SCAN": {"a_b_c_A": [5.226, 5.191, 5.164]}, "gap_eV": {"r²SCAN+rVV10": 4.09, "r²SCAN": 4.12, "HSE06": 5.2}, "last_filled_and_first_empty_levels'_shifts_from_the_polar_phase_eV": {"HSE06": [-0.02, -0.03]}, "lowest_sites_found": [{"what": "anion vacancy", "bonded_sites": ["Ba", "Zr", "Zr", "Zr"], "nearest_dopant_A": 2.1, "nearest_vacancy_A": 3.3}, {"what": "anion vacancy", "bonded_sites": ["Ba", "Zr", "Zr", "Zr"], "nearest_dopant_A": 2.1, "nearest_vacancy_A": 3.3}, {"what": "anion vacancy", "bonded_sites": ["Ba", "Ba", "Zr", "Zr"], "nearest_dopant_A": 2.1, "nearest_vacancy_A": 3.3}]}, "non-polar orthorhombic (Pbcn)": {"search": "PET-MAD relaxed 507 starts, of which 0 kept this phase, and r²SCAN+rVV10 refined 2.", "not_found": "In r²SCAN+rVV10 it relaxed to a structure nearer to the tetragonal phase. It ended 0.41 Å rms from the pure tetragonal phase, with 6 atoms over 0.7 Å from its sites, and 26% of the way to the polar phase. That end lies at +2.4 meV per formula unit from the polar phase."}}, "r²SCAN+rVV10_structure_of_the_polar_phase": {"cell_A": [[10.585, 0.0, 0.0], [0.0, 10.246, 0.0], [0.0, 0.0, 10.366]], "fractional_positions": {"Ba": "0.9912 0.9707 0.9897; 0.2543 0.4830 0.2267; 0.5124 0.4891 0.5122", "Zr": "0.0197 0.0069 0.4947; 0.9816 0.2381 0.2303; 0.9850 0.2583 0.7348; 0.0173 0.5311 0.9848; 0.9911 0.5066 0.4997; 0.9915 0.7319 0.2589; 0.9944 0.7440 0.7244; 0.2342 0.0196 0.2546; 0.2396 0.0099 0.7475; 0.2323 0.2454 0.9853; 0.2734 0.2247 0.5117; 0.2377 0.5201 0.7359; 0.2777 0.7495 0.9923; 0.2768 0.7562 0.5032; 0.4839 0.0152 0.0264; 0.5219 0.0077 0.5097; 0.5007 0.2433 0.2702; 0.4833 0.2472 0.7707; 0.5151 0.5129 0.9935; 0.4935 0.7426 0.2581; 0.4971 0.7481 0.7503; 0.7371 0.0035 0.2486; 0.7408 0.0181 0.7500; 0.7430 0.2372 0.0092; 0.7741 0.2353 0.4893; 0.7359 0.5054 0.2459; 0.7513 0.5080 0.7695; 0.7506 0.7454 0.0178; 0.7613 0.7447 0.5043", "O": "0.1323 0.1365 0.1238; 0.1264 0.1634 0.3726; 0.1367 0.1382 0.6217; 0.1091 0.1650 0.8609; 0.0645 0.3772 0.1140; 0.0971 0.3960 0.6296; 0.1798 0.4208 0.9042; 0.1251 0.6722 0.1008; 0.0967 0.6030 0.3664; 0.1308 0.6475 0.6073; 0.1227 0.6527 0.8528; 0.0824 0.9023 0.2235; 0.1933 0.9248 0.4414; 0.0743 0.9138 0.6783; 0.2006 0.9018 0.9057; 0.3729 0.1586 0.1378; 0.3788 0.0995 0.3874; 0.3921 0.1170 0.6341; 0.3506 0.1145 0.8849; 0.3670 0.3415 0.3834; 0.3389 0.3558 0.6630; 0.4166 0.3485 0.9364; 0.4012 0.6388 0.1112; 0.3555 0.6442 0.3677; 0.3734 0.6324 0.6365; 0.3721 0.6132 0.8718; 0.3417 0.8923 0.1430; 0.4439 0.8544 0.4224; 0.3400 0.8654 0.6654; 0.4544 0.8555 0.9163; 0.6206 0.1377 0.1338; 0.6212 0.1283 0.3786; 0.6421 0.1574 0.6261; 0.5985 0.1311 0.8882; 0.5363 0.4095 0.1723; 0.6742 0.3659 0.3804; 0.5913 0.4046 0.7356; 0.6933 0.4207 0.9542; 0.6351 0.6329 0.1297; 0.6256 0.6554 0.3698; 0.6483 0.6545 0.6432; 0.6234 0.6490 0.8830; 0.5895 0.8946 0.1588; 0.6918 0.9095 0.4271; 0.5838 0.9144 0.6785; 0.7419 0.9161 0.9238; 0.8618 0.1135 0.1274; 0.8765 0.0996 0.3718; 0.8932 0.1166 0.6209; 0.8469 0.1633 0.8597; 0.8179 0.3448 0.1630; 0.9411 0.3471 0.3955; 0.8303 0.3696 0.6266; 0.9233 0.4192 0.8501; 0.8841 0.6025 0.1267; 0.8516 0.6044 0.3793; 0.8851 0.6121 0.6301; 0.8819 0.6751 0.8859; 0.8354 0.8441 0.1767; 0.9444 0.8280 0.4430; 0.8321 0.8597 0.6755"}}, "notes_on_the_results": {"doubts": ["The cell that is listed as the polar phase is strongly distorted, and lies 30% of the way to the tetragonal phase. The other energies count from it.", "The cell that is listed as tetragonal is so only on average. It has distorted with the cell's own period, and only 33% of the Hf and Zr that could have eight bonds keep them. An undistorted tetragonal phase would lie higher.", "In PBEsol, the tetragonal phase distorted past our own limits for counting it as that phase. It ended 0.41 Å rms from the pure tetragonal phase, with 9 atoms over 0.7 Å from its sites, and 30% of the way to the polar phase.", "In LDA, the tetragonal phase distorted past our own limits for counting it as that phase. It ended 0.41 Å rms from the pure tetragonal phase, with 9 atoms over 0.7 Å from its sites, and 30% of the way to the polar phase."]}, "run_times": ["one phase's search with PET-MAD, and its r²SCAN+rVV10 relaxations in our DFT code, 15 runs (93 atoms): 1,556 to 4,681 s each on 4 vCPUs (AMD EPYC).", "one phase's search with PET-MAD, and its r²SCAN+rVV10 relaxations in our DFT code, 5 runs (93 atoms): 4,151 to 7,512 s each on 8 vCPUs (AMD EPYC, Intel Xeon).", "tighter r²SCAN+rVV10 relaxations of the phases in our DFT code, 12 runs (93 atoms): 43 to 717 s each on 8 vCPUs (AMD EPYC, Intel Xeon).", "r²SCAN+rVV10 single points in our DFT code, with a search for lower electronic states and Bader charges (93 atoms): 642 s on 16 vCPUs (AMD EPYC).", "the phases, bands and saddle relaxed again in r²SCAN, in our DFT code, with steps from PET-MAD (93 atoms): 622 s on 8 vCPUs (AMD EPYC).", "tighter r²SCAN relaxations of the phases in our DFT code (93 atoms): 508 s on 8 vCPUs (Intel Xeon).", "r²SCAN single points in our DFT code, with a search for lower electronic states (93 atoms): 219 s on 16 vCPUs (AMD EPYC).", "the phases, bands and saddle relaxed again in PBEsol, in our DFT code, with steps from PET-MAD (93 atoms): 740 s on 8 vCPUs (AMD EPYC).", "tighter PBEsol relaxations of the phases in our DFT code (93 atoms): 88 s on 8 vCPUs (AMD EPYC).", "PBEsol single points in our DFT code, with a search for lower electronic states (93 atoms): 50 s on 16 vCPUs (AMD EPYC).", "the phases, bands and saddle relaxed again in LDA, in our DFT code, with steps from PET-MAD (93 atoms): 330 s on 8 vCPUs (AMD EPYC).", "tighter LDA relaxations of the phases in our DFT code (93 atoms): 94 s on 8 vCPUs (AMD EPYC).", "LDA single points in our DFT code, with a search for lower electronic states (93 atoms): 35 s on 16 vCPUs (AMD EPYC).", "HSE06 single points in our DFT code, with a search for lower electronic states (93 atoms): 48 s on one H200.", "r²SCAN+rVV10 single points in our DFT code, with a search for lower electronic states, 2 runs (93 atoms): 122 to 126 s each on 8 vCPUs (AMD EPYC)."]}